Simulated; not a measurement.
{"property": "how strain changes a hop's barrier", "host": "rock-salt TiN", "formula": "TiN", "defect": "W on a site of Ti paired with a vacancy of Ti", "symbol": "W_Ti–v_Ti", "method": "Plane-wave PAW DFT, in a supercell of 128 sites with 4×4×4 k-points, Methfessel–Paxton smearing of 0.2 eV and the defect's own symmetry, at 0 K and without vibrations, dispersion or spin–orbit coupling. The starts are the lowest form and the highest saddle of the lowest path for long-range travel that a search with elastic bands had found in r²SCAN, without strain and with an older build. That path keeps the vacancy within 4.3 Å of the guest. PBEsol relaxed the atoms to 0.005 eV/Å without strain, and to 0.01 at each strain of the series. The saddle, to twice those forces, came from a minimum-mode search on 2×2×2 k-points that tested its curvature and order once but not its ends, and was mostly followed by relaxations across that mode and our own Newton steps along it. r²SCAN and RPBE each moved the atoms again, without strain. Each method has its own lattice and elastic constants, and its cutoff's middle is 510 eV in PBEsol, 570 eV in r²SCAN and 510 eV in RPBE. Each relaxed cell was searched for lower electronic states of that symmetry. A strained one starts from the unstrained structure and magnetic order, so another form may come lower under strain. Dipoles come from the stress less the perfect supercell's, averaged over the defect's own symmetry.", "known_error": "This kind missed its check against measurements. The main methods missed five measured migration volumes, all small and four of them in metals, by 93% of their mean size on average, and one in its sign. PBEsol came within 15% on average of ten activation volumes of diffusion in Cu, Ag, Au and Al, but those are mostly the vacancy's formation. Five interstitials' anisotropies at rest in bcc metals came within 4% on average, though four were measured only as one range. No compound or saddle's anisotropy was checked. The k-mesh suits the barrier and the migration volume, in which its error mostly cancels, but is coarse for each state's own relaxation volume and dipole. ", "definitions": "Strain and stress are positive in tension. The conventional cell's a lies along x and its b in the plane of x and y, and tensors are listed as xx, yy, zz, yz, xz and xy. The elastic dipole is minus the formation energy's slope in the strain, with the atoms' chemical potentials fixed. The relaxation volume is that energy's slope in the pressure, where 1 Å³ is 6.24 meV/GPa. It's the crystal's change of volume at a fixed number of sites. An atom's listed neighbours are only its nearest, and may leave out bonds that are over about a tenth longer. So these volumes and the series leave out the new site that a vacancy's atom may take elsewhere, which its formation volume and enthalpy would include. The barrier is the saddle's energy over the lowest form's, which needn't lie beside it, and leaves out the defect's formation. The migration dipole is the saddle's less the mean over the lowest form's orientations, and a positive migration volume means that pressure raises the barrier. Under biaxial strain the crystal is a film on the named plane with a free face, and under uniaxial stress a bar along the named direction with free sides, both by linear elasticity. Slopes are for the printed orientation under each equivalent plane or direction. The series takes at each sign the one that lowers the energy most, as if the defect could turn, and does so for the form and the saddle separately, so it gives the easiest copy of this hop, which needn't be enough for long-range travel. The barrier's slopes hold only while a strain splits the lowest form's orientations by less than kT.", "notes": ["Another form lay within 0.15 eV of the lowest, and could fall below it under strain.", "The series changes the barrier by more than the margin at which the search met another saddle on this path. No such rival was strained, so at the larger strains this needn't be the barrier to travel.", "At a biaxial strain of -2% in PBEsol, the saddle may have changed its form, as an atom moved 0.36 Å."], "host_crystal": {"space_group": "Fm-3m", "a_b_c_Å": {"PBEsol": [4.204, 4.204, 4.204], "r²SCAN": [4.232, 4.232, 4.232], "RPBE": [4.274, 4.274, 4.274]}, "volume_per_atom_Å3": {"PBEsol": 9.29, "r²SCAN": 9.47, "RPBE": 9.76}, "bulk_modulus_GPa": {"PBEsol": 301, "r²SCAN": 296, "RPBE": 262}, "elastic_constants_in_PBEsol_GPa": {"C11": 644, "C12": 129, "C44": 173}}, "lowest_form": {"structure_in_PBEsol": {"point_group_within_0.04_Å": "mm2", "in_words": "One W has 6 N at 2.06 to 2.16 Å, and lies on a site of Ti, which in the perfect crystal has 6 neighbours at a mean 2.10 Å. A site of Ti, which in the perfect crystal has 6 neighbours at a mean 2.10 Å, is empty, with 6 N at 2.12 to 2.15 Å from its middle.", "nearest_atoms_Å": ["W -1.02 -1.02 0.00", "N 1.04 -1.09 0.00", "N -1.09 1.04 0.00", "N -1.08 -1.08 2.12", "N -1.08 -1.08 -2.12", "N 1.02 1.02 2.15", "N 3.18 1.02 0.00", "N 1.02 1.02 -2.15", "N 1.02 3.18 0.00", "N -1.07 -3.19 0.00", "N -3.19 -1.07 0.00"]}, "Bader_charges_and_volumes_in_PBEsol": "W +1.81 e and 11.3 Å³; the perfect host's N -1.73 e and 10.8 Å³; the perfect host's Ti +1.73 e and 7.8 Å³", "elastic_dipole_eV": {"PBEsol": [-4.9, -4.9, -2.9, 0.0, 0.0, 0.1], "r²SCAN": [-5.1, -5.1, -3.0, 0.0, 0.0, 0.0], "RPBE": [-4.7, -4.7, -2.8, 0.0, 0.0, 0.1]}, "relaxation_volume_Å3": {"PBEsol": -2.2, "r²SCAN": -2.4, "RPBE": -2.5}}, "saddle": {"structure_in_PBEsol": {"point_group_within_0.04_Å": "mm2", "in_words": "One W lies between the sites, with 2 N at 1.88 Å and 2 N at 2.07 Å. A site of Ti, which in the perfect crystal has 6 neighbours at a mean 2.10 Å, is empty, with 4 N at 1.92 to 2.17 Å and 2 N at 2.36 Å from its middle. A second has the same distances. The host's other largest moves are N by 0.35 Å and N by 0.35 Å.", "nearest_atoms_Å": ["W 0.00 0.00 -0.24", "N 1.30 -1.30 0.15", "N -1.30 1.30 0.15", "N 0.97 0.97 -1.79", "N -0.97 -0.97 -1.79", "N 1.04 1.04 2.18", "N -1.04 -1.04 2.18", "N 1.04 3.22 0.12", "N 3.22 1.04 0.12", "N -1.04 -3.22 0.12", "N -3.22 -1.04 0.12"]}, "Bader_charges_and_volumes_in_PBEsol": "W +1.80 e and 12.4 Å³", "elastic_dipole_eV": {"PBEsol": [15.9, 15.9, -4.6, 0.0, 0.0, -11.4], "r²SCAN": [15.5, 15.5, -1.8, 0.0, 0.0, -10.9], "RPBE": [15.0, 15.0, 0.9, 0.0, 0.0, -10.1]}, "relaxation_volume_Å3": {"PBEsol": 4.8, "r²SCAN": 5.3, "RPBE": 6.3}}, "hop": {"largest_moves_between_its_ends": "W by (2.0, 2.0, 0.0) Å", "barrier_eV": {"PBEsol": 4.69, "r²SCAN": 4.43, "RPBE": 4.12}, "migration_dipole_eV": {"PBEsol": [20.1, 20.1, -0.4, 0.0, 0.0, -11.4], "r²SCAN": [19.9, 19.9, 2.6, 0.0, 0.0, -10.9], "RPBE": [19.0, 19.0, 5.0, 0.0, 0.0, -10.1]}, "migration_volume_Å3": {"PBEsol": 7.1, "r²SCAN": 7.6, "RPBE": 8.8}, "slopes_of_the_barrier": {"meV_per_%_of_biaxial_strain": {"(0 0 1)": {"PBEsol": -404, "r²SCAN": -386, "RPBE": -358}, "(0 1 0), (1 0 0)": {"PBEsol": -116, "r²SCAN": -138, "RPBE": -153}}, "meV_per_%_of_strain_under_uniaxial_stress": {"[1 0 0], [0 1 0]": {"PBEsol": -168, "r²SCAN": -158, "RPBE": -146}, "[0 0 1]": {"PBEsol": 71, "r²SCAN": 45, "RPBE": 21}}}, "classical_rates_with_an_assumed_prefactor_of_1e13_per_s": {"at_400_°C": {"log10_of_hops_per_s": {"PBEsol": -22.1, "r²SCAN": -20.2, "RPBE": -17.8}, "factor_at_1_GPa_of_pressure": {"PBEsol": 0.47, "r²SCAN": 0.44, "RPBE": 0.39}, "range_of_the_methods_in_decades": 4.3}}}, "agreement_of_the_methods": "Each of the defect's volumes and slopes has 3 methods. Of the 7 that aren't close to zero, they agree on every sign, and their range is a median 20% of the largest size.", "series_in_PBEsol": {"hydrostatic_pressure": {"volume_change_%": [-1.5, 0.0, 1.5], "pressure_GPa": [4.67, 0.0, -4.36], "lowest_form": {"mean_distance_from_W_to_its_6_nearest_N_Å": [2.109, 2.117, 2.126], "mean_distance_from_an_empty_site_of_Ti_to_its_neighbours_Å": [2.124, 2.141, 2.158]}, "saddle": {"mean_distance_from_W_to_its_4_nearest_N_Å": [1.982, 1.975, 1.972], "mean_distance_from_an_empty_site_of_Ti_to_its_neighbours_Å": [2.156, 2.171, 2.186]}, "barrier_eV": [4.879, 4.686, 4.482]}, "biaxial_strain_on_(0 0 1)_unless_another_is_named": {"strain_%": [-2.0, -1.0, 0.0, 1.0, 2.0], "stress_GPa": [-16.43, -7.69, 0.0, 6.76, 12.67], "volume_change_per_unit_strain": 1.6, "lowest_form": {"plane": ["(0 0 1)", "(0 0 1)", null, "(0 1 0)", "(0 1 0)"], "mean_distance_from_W_to_its_6_nearest_N_Å": [2.099, 2.108, 2.117, 2.127, 2.136], "mean_distance_from_an_empty_site_of_Ti_to_its_neighbours_Å": [2.105, 2.123, 2.141, 2.159, 2.176]}, "saddle": {"plane": ["(0 1 0)", "(0 1 0)", null, "(0 0 1)", "(0 0 1)"], "mean_distance_from_W_to_its_4_nearest_N_Å": [2.098, 1.999, 1.975, 1.986, 1.994], "mean_distance_from_an_empty_site_of_Ti_to_its_neighbours_Å": [2.133, 2.153, 2.171, 2.186, 2.201]}, "barrier_eV": [4.743, 4.775, 4.686, 4.295, 3.909]}, "uniaxial_stress_along_[1 0 0]_unless_another_is_named": {"strain_%": [-1.0, 0.0, 1.0], "stress_GPa": [-6.35, 0.0, 5.67], "volume_change_per_unit_strain": 0.67, "lowest_form": {"direction": ["[1 0 0]", null, "[0 0 1]"], "mean_distance_from_W_to_its_6_nearest_N_Å": [2.114, 2.117, 2.122], "mean_distance_from_an_empty_site_of_Ti_to_its_neighbours_Å": [2.134, 2.141, 2.148]}, "saddle": {"direction": ["[0 0 1]", null, "[1 0 0]"], "mean_distance_from_W_to_its_4_nearest_N_Å": [2.001, 1.975, 1.98], "mean_distance_from_an_empty_site_of_Ti_to_its_neighbours_Å": [2.162, 2.171, 2.178]}, "barrier_eV": [4.591, 4.686, 4.525]}}, "run_times": ["PBEsol relaxation and search for lower states of the perfect supercell, in the DFT code (128 atoms): 54 s on 32 vCPUs (AMD EPYC).", "PBEsol relaxation and search for lower states, in the DFT code (127 atoms): 499 s on 32 vCPUs (Intel Xeon).", "PBEsol relaxations and searches for lower states under strain of the perfect supercell, in the DFT code, 5 runs (128 atoms): 111 to 701 s each on 32 vCPUs (AMD EPYC).", "PBEsol relaxations and searches for lower states under strain, in the DFT code, 3 runs (127 atoms): 992 to 3,250 s each on 32 vCPUs (AMD EPYC, AMD EPYC 9755, Intel Xeon).", "PBEsol saddle search, in the DFT code (127 atoms): 413 s on 32 vCPUs (Intel Xeon).", "PBEsol saddle search and search for lower states, in the DFT code (127 atoms): 539 s on 32 vCPUs (Intel Xeon).", "PBEsol saddle searches and searches for lower states under strain, in the DFT code, 3 runs (127 atoms): 1,572 to 5,406 s each on 32 vCPUs (AMD EPYC 9755, Intel Xeon).", "r²SCAN relaxation and search for lower states of the perfect supercell, in the DFT code (128 atoms): 100 s on 32 vCPUs (AMD EPYC).", "r²SCAN relaxation and search for lower states, in the DFT code (127 atoms): 1,652 s on 32 vCPUs (Intel Xeon).", "r²SCAN saddle search and search for lower states, in the DFT code (127 atoms): 799 s on 32 vCPUs (AMD EPYC).", "RPBE relaxation and search for lower states of the perfect supercell, in the DFT code (128 atoms): 62 s on 32 vCPUs (AMD EPYC).", "RPBE relaxation and search for lower states, in the DFT code (127 atoms): 874 s on 32 vCPUs (AMD EPYC 9755).", "RPBE saddle search and search for lower states, in the DFT code (127 atoms): 909 s on 32 vCPUs (AMD EPYC 9755)."]}